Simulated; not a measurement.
{"material": "amorphous Si₆₀C₄₀ at 2.468 g/cm³", "family": "covalent amorphous films", "design": {"base": "C", "second": "Si", "second_percent": 60, "third": null, "third_percent": 0, "fourth": null, "fourth_percent": 0, "packing": 98}, "nominal_atomic_percent": {"C": 40.0, "Si": 60.0}, "method": "One cell of this glass, which learned potentials quenched from the melt and DFT then relaxed. One cell's values scatter about the glass's. Springs hindered gas molecules from forming while it was hot, and where there is Si they also hinder any O from bonding to C or H. The density is an input. So fast a quench leaves far more dangling bonds than a real film has, and the composition may really crystallise or unmix. VASP then calculated the cells in r²SCAN+rVV10 at one k-point, without spin. A cell counts as relaxed if no force is over 0.15 eV/Å. A learned potential proposes how the ions follow a strain or a field, and directions in which it slides are pinned. That can leave one cell's modulus a fifth too high. The moduli are Voigt's averages, an upper bound. Neighbours are counted within 0.4 Å of the sum of their covalent radii but not across four-membered rings, and their means are over the atoms other than hydrogen. The mean bond length averages each kind of bond's median, and leaves out bonds to hydrogen. The formation energy is from the elements' crystals and molecules, whose runs had their own cutoff and k-meshes, with no correction. The electrons' responses are plain r²SCAN's. The spectrum is of independent electrons on a finer mesh, with the empty bands raised by HSE06's shift. The index is at 633 nm, from ε∞ in a finite field, with that spectrum's dispersion. A defect's absorption can pull a cell's index below √ε∞.", "check_against_measurements": {"summary": "Against measurements on deposited films, at their measured densities, this method's mean error, and its root-mean-square error in a change, were: Young's modulus 15% high and 31% (9 cases, and 4 with no value); index 31% high and 76% (10 cases, and 7 with no value); dielectric constant κ 4% low and 23% (13 cases, and 1 with no value). Over amorphous materials of all sorts, they were 1% high and 2% for 50 bond lengths, and 1% high and 13% for 53 coordination numbers. The index did no better than predicting no change. No formation energy or thermal conductivity was compared.", "properties": {"Young's modulus": {"bar": "missed, with an error in a change of 31%, against a bar of 22% and 143% for predicting no change", "least_change_taken_as_resolved": "37%"}, "dielectric constant κ": {"bar": "missed, with an error in a change of 23%, against a bar of 15% and 40% for predicting no change", "least_change_taken_as_resolved": "27%"}, "mean bond length": {"bar": "missed, with an error in a change of 2.7% among films, against a bar of 2% and 22% for predicting no change", "least_change_taken_as_resolved": "4%"}, "mean coordination number": {"bar": "missed, with an error in a change of 13% (15% among films), against a bar of 10% and 69% for predicting no change", "least_change_taken_as_resolved": "17%"}}, "failed": {"refractive index": "an error in a change of 76%, against a bar of 3.5% and 18% for predicting no change"}}, "atoms_in_the_cell": {"C": 40, "Si": 60}, "density_g_per_cm3": 2.468, "youngs_modulus_gpa": 181.306, "mean_coordination": 3.84, "mean_bond_length_angstrom": 2.012, "formation_energy_ev_per_atom": 0.259, "pressure_gpa": -6.755, "bulk_modulus_gpa": 88.548, "shear_modulus_gpa": 78.234, "failures": [], "structure_from_the_learned_potential": {"cubic_cell_side_angstrom": 11.337, "positions_angstrom": {"C": [[2.289, 4.288, 1.735], [4.806, 9.409, 6.533], [11.306, 1.828, 2.497], [3.035, 1.257, 2.377], [6.734, 8.415, 9.097], [2.684, 1.601, 8.016], [3.165, 6.704, 0.015], [8.215, 1.725, 1.722], [7.293, 10.349, 2.746], [10.745, 2.051, 10.785], [4.355, 9.68, 3.277], [3.639, 0.827, 5.243], [8.854, 8.228, 0.04], [4.911, 10.71, 9.484], [6.097, 5.647, 10.589], [2.063, 10.326, 8.216], [2.363, 7.427, 2.729], [3.936, 6.864, 5.098], [8.103, 5.656, 1.589], [1.204, 7.534, 9.192], [1.341, 10.317, 3.542], [5.956, 2.258, 9.716], [2.733, 9.798, 0.713], [3.913, 4.108, 6.666], [0.479, 4.999, 10.518], [5.055, 6.174, 2.274], [2.755, 1.107, 10.667], [9.186, 6.997, 10.388], [7.725, 10.898, 10.767], [8.272, 0.057, 5.599], [6.066, 1.799, 3.64], [0.43, 0.476, 6.032], [5.62, 8.714, 0.488], [4.281, 3.776, 3.882], [5.483, 0.446, 0.95], [10.177, 10.763, 1.515], [0.261, 7.78, 0.715], [0.13, 10.315, 10.313], [3.44, 4.076, 9.977], [5.052, 3.163, 1.005]], "Si": [[1.448, 6.308, 7.773], [10.804, 0.709, 9.504], [9.594, 2.622, 2.391], [7.68, 8.704, 3.657], [1.651, 2.504, 2.206], [6.804, 6.237, 7.139], [11.065, 11.269, 3.117], [11.17, 0.952, 0.818], [4.078, 7.581, 3.34], [6.736, 5.539, 2.834], [1.063, 0.616, 7.705], [5.269, 3.766, 10.574], [4.156, 1.877, 3.81], [8.39, 11.267, 1.334], [6.075, 2.151, 7.882], [6.378, 1.931, 1.795], [0.668, 9.286, 8.829], [8.765, 11.076, 9.1], [10.98, 7.007, 2.376], [3.182, 7.552, 9.699], [0.568, 4.224, 8.727], [1.595, 11.088, 11.299], [5.641, 10.068, 1.888], [6.094, 0.55, 10.491], [4.198, 4.386, 2.158], [11.241, 6.773, 10.479], [4.873, 10.598, 4.992], [6.913, 0.186, 4.245], [8.943, 9.518, 5.56], [2.87, 9.544, 6.714], [2.344, 2.611, 9.515], [5.638, 6.784, 9.081], [3.44, 4.996, 5.008], [1.114, 8.367, 3.823], [3.972, 1.509, 0.769], [10.188, 0.123, 5.22], [6.131, 3.608, 4.277], [2.854, 10.583, 2.467], [1.713, 5.631, 3.048], [2.284, 4.987, 11.247], [8.115, 5.481, 11.015], [2.114, 7.981, 0.984], [9.775, 4.848, 1.905], [10.355, 3.854, 11.044], [10.503, 9.328, 0.327], [7.213, 9.071, 10.806], [3.88, 2.068, 6.752], [3.291, 0.179, 9.085], [2.222, 7.501, 5.842], [1.931, 11.152, 5.206], [7.416, 0.294, 7.302], [9.736, 9.196, 7.794], [5.905, 4.106, 6.592], [5.432, 7.735, 5.854], [5.895, 9.868, 8.073], [3.186, 4.846, 8.258], [8.695, 7.464, 1.86], [8.359, 7.521, 8.635], [5.071, 6.803, 0.525], [4.198, 9.44, 10.76]]}}, "structure_relaxed_by_dft": {"cubic_cell_side_angstrom": 11.337, "positions_angstrom": {"C": [[2.293, 4.278, 1.75], [4.79, 9.388, 6.568], [11.327, 1.816, 2.508], [3.053, 1.239, 2.394], [6.74, 8.428, 9.08], [2.689, 1.593, 8.028], [3.168, 6.714, 0.036], [8.243, 1.754, 1.71], [7.327, 10.37, 2.709], [10.855, 2.026, 10.768], [4.384, 9.649, 3.299], [3.668, 0.795, 5.244], [8.889, 8.231, 11.334], [4.914, 10.709, 9.501], [6.048, 5.665, 10.582], [2.069, 10.33, 8.207], [2.35, 7.421, 2.746], [3.857, 6.842, 5.141], [8.061, 5.71, 1.582], [1.212, 7.553, 9.197], [1.344, 10.3, 3.53], [5.976, 2.263, 9.727], [2.76, 9.792, 0.718], [3.839, 4.081, 6.673], [0.536, 5.016, 10.499], [5.023, 6.183, 2.307], [2.77, 1.095, 10.685], [9.175, 6.991, 10.344], [7.737, 10.906, 10.758], [8.302, 0.076, 5.591], [6.095, 1.823, 3.644], [0.461, 0.522, 6.005], [5.631, 8.715, 0.482], [4.26, 3.771, 3.889], [5.499, 0.454, 0.963], [10.188, 10.758, 1.501], [0.273, 7.784, 0.71], [0.15, 10.309, 10.307], [3.426, 4.072, 9.989], [5.052, 3.172, 1.014]], "Si": [[1.354, 6.314, 7.762], [10.83, 0.693, 9.479], [9.584, 2.625, 2.497], [7.823, 8.703, 3.564], [1.676, 2.494, 2.244], [6.779, 6.207, 7.141], [11.07, 11.248, 3.107], [11.186, 0.945, 0.834], [4.057, 7.588, 3.355], [6.743, 5.717, 2.943], [1.082, 0.616, 7.692], [5.259, 3.76, 10.568], [4.174, 1.871, 3.813], [8.403, 11.268, 1.305], [6.083, 2.144, 7.888], [6.39, 1.96, 1.789], [0.682, 9.294, 8.831], [8.776, 11.092, 9.089], [11.031, 6.933, 2.356], [3.156, 7.526, 9.698], [0.476, 4.22, 8.709], [1.601, 11.069, 11.307], [5.665, 10.071, 1.885], [6.1, 0.556, 10.501], [4.19, 4.388, 2.165], [11.27, 6.774, 10.474], [4.908, 10.567, 4.994], [6.947, 0.197, 4.228], [8.963, 9.532, 5.511], [2.844, 9.546, 6.698], [2.366, 2.582, 9.544], [5.612, 6.825, 9.087], [3.395, 4.964, 5.016], [1.067, 8.361, 3.814], [3.989, 1.512, 0.78], [10.207, 0.181, 5.212], [6.114, 3.645, 4.284], [2.872, 10.559, 2.478], [1.68, 5.62, 3.057], [2.298, 4.998, 11.262], [7.998, 5.53, 11.01], [2.121, 7.975, 0.997], [9.711, 4.819, 1.751], [10.423, 3.814, 10.874], [10.521, 9.332, 0.301], [7.221, 9.077, 10.797], [3.907, 2.028, 6.763], [3.302, 0.179, 9.09], [2.121, 7.511, 5.837], [1.948, 11.137, 5.18], [7.419, 0.292, 7.291], [9.762, 9.224, 7.757], [5.846, 4.091, 6.614], [5.215, 7.619, 6.131], [5.902, 9.891, 8.085], [3.049, 4.788, 8.249], [8.773, 7.464, 1.801], [8.37, 7.555, 8.601], [5.054, 6.814, 0.553], [4.194, 9.424, 10.753]]}}, "run_times": ["melt and quenches on learned NEPs in LAMMPS, and an anneal on PET-MAD-S 1.6, 6 runs (100 atoms): 2,309 to 2,475 s each on 4 vCPUs (Intel Xeon).", "r²SCAN+rVV10 relaxation in VASP, 6 runs (100 atoms): 365 to 1,337 s each on 16 vCPUs (AMD EPYC, Intel Xeon).", "r²SCAN response to a field in VASP, with no result, 2 runs: 38 to 41 s each on 16 vCPUs (Intel Xeon).", "r²SCAN+rVV10 elastic constants in VASP, 5 runs (100 atoms): 676 to 916 s each on 16 vCPUs (AMD EPYC, Intel Xeon).", "HSE06 levels in VASP, 4 runs (100 atoms): 92 to 646 s each on 16 vCPUs (AMD EPYC, Intel Xeon).", "r²SCAN optical spectrum in VASP, 4 runs (100 atoms): 256 to 486 s each on 16 vCPUs (AMD EPYC, Intel Xeon).", "r²SCAN response to a field in VASP, 2 runs (100 atoms): 691 to 2,301 s each on 16 vCPUs (AMD EPYC, Intel Xeon).", "r²SCAN+rVV10 force constants in VASP, 2 runs (100 atoms): 611 to 873 s each on 16 vCPUs (AMD EPYC)."]}